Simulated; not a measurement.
{"material": "amorphous Sn₆₃Ge₂₇Zn₁₀ oxide", "nominal_atomic_percent": {"Ge": 9.31, "O": 65.52, "Sn": 21.72, "Zn": 3.45}, "how_its_cells_were_made": "The learned potential PET-MAD-S 1.6 cooled 6 melts of about 100 atoms (starting temperature 3300 to 3800 K) at 73 to 84 K/ps, with its pressure corrected to DFT's, to 45% of their starting temperature, and then to 300 K in a few ps. VASP, in r²SCAN+rVV10 without spin, then relaxed each glass's atoms and volume at 0 K. Springs kept the hot anions from pairing. So fast a quench leaves more disorder than a real glass has, and the composition may really crystallise or unmix.", "cell": "Number 5 of 6. One cell's values scatter about the glass's.", "atoms_in_the_cell": {"Ge": 10, "O": 67, "Sn": 22, "Zn": 3}, "structure": {"method": "A learned potential's quench, last relaxed in r²SCAN+rVV10 by our DFT code.", "cubic_cell_side_angstrom": 10.934, "positions_angstrom": {"Ge": [[9.09, 0.56, 3.45], [4.24, 3.72, 6.47], [2.12, 0.84, 4.73], [4.92, 5.5, 9.74], [6.92, 1.73, 1.18], [6.3, 0.97, 9.3], [1.32, 2.43, 2.28], [10.82, 9.27, 4.32], [8.41, 3.07, 9.43], [9.57, 9.69, 7.81]], "O": [[4.55, 1.07, 9.47], [3.41, 1.93, 4.16], [6.86, 7.68, 4.76], [9.39, 10.11, 9.47], [1.46, 6.39, 7.12], [2.15, 1.83, 9.79], [3.47, 10.1, 3.79], [5.78, 8.95, 2.5], [1.99, 5.96, 0.94], [8.17, 8.99, 1.28], [9.43, 8.16, 4.5], [0.13, 5.36, 5.24], [0.38, 10.37, 0.27], [0.01, 7.68, 1.26], [5.41, 8.73, 6.9], [9.96, 5.17, 0.59], [8.58, 1.43, 2.01], [5.02, 9.29, 10.89], [8.97, 4.57, 8.81], [0.77, 0.61, 8.08], [3.91, 2.2, 7.21], [0.49, 10.62, 5.23], [5.6, 2.76, 0.63], [9.57, 6.55, 7.45], [2.94, 8.76, 1.39], [2.8, 6.19, 3.31], [0.2, 2.26, 0.86], [3.12, 7.85, 6.1], [4.8, 6.46, 0.54], [9.98, 3.38, 6.56], [6.99, 6.48, 7.38], [4.96, 5.93, 5.18], [10.14, 10.14, 2.91], [4.7, 4.86, 7.79], [0.06, 8.91, 7.18], [5.24, 4.5, 2.79], [8.16, 5.34, 5.07], [7.22, 6.78, 2.32], [3.81, 4.33, 10.52], [5.97, 0.98, 2.59], [9.81, 2.06, 9.17], [2.99, 9.71, 8.61], [7.09, 7.92, 9.89], [0.18, 3.62, 3.01], [8.41, 3.96, 3.04], [9.72, 7.31, 9.94], [3.31, 0.68, 1.14], [6.54, 10.62, 8.22], [7.0, 0.5, 10.86], [9.11, 0.26, 6.93], [1.16, 8.08, 4.08], [9.54, 1.8, 4.62], [2.86, 10.85, 6.2], [1.58, 7.69, 9.72], [2.74, 3.26, 1.66], [7.0, 2.44, 8.64], [5.63, 0.14, 5.45], [7.87, 10.47, 4.2], [8.22, 8.86, 7.06], [1.33, 2.09, 5.72], [1.26, 0.95, 3.14], [6.62, 5.19, 9.9], [0.78, 4.76, 9.17], [4.43, 7.07, 8.93], [8.1, 3.02, 0.25], [2.8, 4.37, 5.75], [5.69, 3.32, 5.43]], "Sn": [[9.6, 3.53, 1.5], [1.8, 8.24, 7.82], [5.31, 1.73, 4.31], [8.37, 7.15, 6.01], [4.31, 10.17, 1.9], [5.05, 6.74, 6.96], [1.71, 7.53, 2.22], [9.86, 9.01, 0.18], [9.71, 3.98, 4.58], [3.77, 2.26, 0.04], [0.28, 1.03, 10.08], [6.29, 7.86, 0.79], [2.86, 0.8, 8.11], [0.43, 6.15, 10.55], [4.24, 9.57, 5.53], [10.84, 5.02, 7.44], [7.74, 8.66, 3.25], [2.1, 6.12, 5.21], [3.72, 5.09, 1.65], [6.48, 5.61, 3.87], [8.09, 6.35, 9.09], [10.62, 1.41, 6.48]], "Zn": [[7.24, 10.49, 6.36], [5.75, 9.02, 8.93], [3.22, 8.57, 10.38]]}}, "density": {"method": "The volume that VASP's r²SCAN+rVV10 gave after the learned potential's quench.", "known_error": "It was 4% from the measured density (root mean square) in 45 oxide glasses and dense films.", "g_per_cm3": 5.85}, "thermal_conductivity": {"method": "Calculated by the harmonic theory of Allen and Feldman, in r²SCAN+rVV10 without spin, by our plane-wave PAW DFT code. That relaxed the cell's atoms again at its volume, to 0.003 eV/Å, and found its force constants by perturbation theory, at 500 eV and Γ. They were interpolated to 4×4×4 wavevectors, with the long-ranged forces of the Born charges. A mode's diffusivity sums its couplings to the others by the heat flux, and we gave that sum's delta function a Gaussian's standard deviation of 1.1 meV, which is four spacings of the lower half of the modes. The modes have Bose–Einstein statistics, and the structure is frozen at every temperature. Anharmonicity, the long free paths of sound waves, any electrons' heat and a film's interfaces are left out.", "known_error": "It usually reads low, and it failed its check on films. For about 55 bulk oxide glasses at room temperature, it gave a median 0.8 of the measured value, and 0.65 to 1.1 for eight in ten. About a quarter of those were measured as diffusivities, which we multiplied by our own heat capacities. For 19 oxide and nitride films the median was 0.8 too, but that range was 0.5 to 1.6, and it predicted the changes between one laboratory's films no better than assuming none. In–Zn and In–Ga–Zn oxides read 0.45 to 0.75, and no oxide of Hf or Zr could be checked. Other temperatures are nearly unchecked, and the cold values can be much lower still, as Si₃N₄'s was at 100 K.", "at_300_k_w_per_m_k": 0.719, "along_x_y_and_z_at_300_k_w_per_m_k": [0.686, 0.665, 0.804], "by_temperature_w_per_m_k": {"100 K": 0.415, "150 K": 0.54, "200 K": 0.622, "250 K": 0.679, "300 K": 0.719, "400 K": 0.769, "500 K": 0.796, "600 K": 0.813}}, "dielectric_response": {"method": "Perturbation theory in r²SCAN+rVV10 by our DFT code, on a shifted 2×2×2 mesh, with the ions' part from the harmonic modes at Γ. One soft mode can dominate that part in a cell.", "known_error": "These weren't themselves checked against measurements. In 356 oxide cells both constants were a median 2% above those of a method in VASP, whose static constant erred by about 25% against measured oxides. That one was 1.6 to 1.8 times too high for five of nine films with much La or Zr, and only 0.4 to 0.6 of the four highest measured constants, those of Nb₂O₅, SrTa₂O₆, LaLuO₃ and a bismuth borate.", "electronic_dielectric_constant": 3.99, "static_dielectric_constant": 14.5, "mean_born_charges_e": {"Ge": 3.62, "O": -1.98, "Sn": 4.06, "Zn": 2.33}}, "run_times": ["r²SCAN+rVV10 relaxation, perturbation theory with a field and Allen–Feldman sums in our DFT code (102 atoms): 729 s on 16 vCPUs (AMD EPYC)."]}